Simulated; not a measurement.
{"formula": "Ba4GeSi", "space_group": "R-3m", "property": "band gap under pressure", "method": {"name": "r²SCAN, from cells of slightly less and more volume with the shape and atoms relaxed, at 0 K", "program": "dft", "known_error": "In our tests of r²SCAN on nine mostly stiff crystals without moments, the gap's dE/d ln V was on average 1.0 eV from the measured one and its dE/dP 7 meV per GPa, though a soft crystal's error per GPa can be many times that."}, "caution": "Some of these results are doubtful; see the notes after them.", "values": {"gap_slope_with_pressure_meV_per_GPa": -37.7, "gap_slope_with_log_volume_eV": 0.84, "least_direct_gap_slope_with_log_volume_eV": 0.84, "hydrostatic_bulk_modulus_GPa": 22.3}, "structure": {"cell": {"a": 5.66, "c": 27.731}, "sites": [["Ba", "6c", 0, 0, 0.1253], ["Ba", "6c", 0, 0, 0.3753], ["Ge", "3a", 0, 0, 0], ["Si", "3b", 0, 0, 0.5]], "relaxed_in": "r²SCAN", "starting_structure": "a guess, made by putting other elements into another crystal's structure, and relaxing or resizing it with learned potentials"}, "ground_state": {"method": "r²SCAN", "program": "dft", "energy_above_hull_meV_per_atom": 34, "band_gap_eV": 0.18, "magnetic_order": "none"}, "notes_on_the_results": {"notes": ["With 1% less and more volume (steps of 0.01 in ln V), and the shape and atoms relaxed, the pressure changes by +0.23 and −0.22 GPa, which is a bulk modulus of 22.3 GPa. Each 1% of volume changes a by 0.33% and c by 0.34%.", "The r²SCAN gap changes by −8 meV when squeezed and by +8 meV when stretched, so dE/d ln V is 0.84 eV and dE/dP is −37.7 meV per GPa.", "The gap stays direct, so the least direct gap has nearly the same slope.", "A slope of under 1 eV in the volume is within the method's error, so even its sign is unsure.", "The remaining notes are on the crystal's structure and ground state.", "In r²SCAN, a gap as narrow as this crystal's is often half the real one, or less."]}, "run_times": {"this_property": ["r²SCAN relaxation in a fixed cell, 5 runs (6 atoms, 196 k-points): from 10 s (1 step) to 16 s (3 steps) on 4 vCPUs (Intel Xeon), summing to 69 s.", "r²SCAN single point with band energies, 3 runs (6 atoms, 108 k-points, bands at 70 k-points): 10 to 17 s each on 4 vCPUs (Intel Xeon), summing to 43 s.", "Together these used 7.5 vCPU-minutes."]}}